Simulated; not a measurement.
{"formula": "Sm2Mn3Sb4S12", "space_group": "P-1", "property": "relaxed structure and ground state", "method": {"name": "PBE", "program": "our DFT code", "in_general": "The crystal is relaxed with density functional theory in our DFT code, a plane-wave PAW code, using PBE, a GGA functional, with spin. DFT starts from a learned potential's guess (PET-MAD or PET-OMat) where that lies near the starting structure, and from the starting structure too where the guess goes far. A few collinear magnetic orders are tried wherever a moment survives, and the relaxation keeps the starting symmetry unless such an order lowers it. All this is at 0 K, for perfectly ordered crystals, without zero-point energy, spin–orbit coupling, a Hubbard U or long-range dispersion forces.", "caveats": ["Sm's empty 4f level may really lie below the conduction band, and narrow the gap.", "Holding 4f in the core can leave false steps in formation energy against La and Lu, which keep it in the valence. We haven't measured them in PBE. A frozen 4f shell overstates the lanthanides' contraction. In our r²SCAN tests against measured cells, insulators' volumes were typically 2% too large with Pr or Nd and 1 to 2% too small with Dy to Tm, against 0.5% too large with Y, La or Lu.", "Our PAW files hold the 4f electrons of Sm in the core, as those of a trivalent ion, so its 4f moments and levels are left out unless a method treats that shell by name."]}, "notes": ["Sm is calculated as trivalent, with its 4f electrons held in the core, so their moment and levels are left out. Its PAW file is pslibrary's, regenerated by Quantum ESPRESSO 7.5's atomic code with an added f projector that was set by agreement with VASP.", "Holding 4f in the core can leave false steps in formation energy against La and Lu, which keep it in the valence. We haven't measured them in PBE. A frozen 4f shell overstates the lanthanides' contraction. In our r²SCAN tests against measured cells, insulators' volumes were typically 2% too large with Pr or Nd and 1 to 2% too small with Dy to Tm, against 0.5% too large with Y, La or Lu. Sm's empty 4f level may really lie below the conduction band, and narrow the gap."], "structure": {"cell": {"a": 3.898, "b": 10.201, "c": 12.093, "alpha": 93.35, "beta": 98.1, "gamma": 100.32}, "sites": [["Sm", "2i", 0.1241, 0.3454, 0.8628], ["Mn", "1a", 0, 0, 0], ["Mn", "2i", 0.2608, 0.0009, 0.3868], ["Sb", "2i", 0.2844, 0.736, 0.819], ["Sb", "2i", 0.4847, 0.6623, 0.4463], ["S", "2i", 0.0993, 0.4763, 0.6526], ["S", "2i", 0.1383, 0.0826, 0.1981], ["S", "2i", 0.1692, 0.8636, 0.542], ["S", "2i", 0.2636, 0.4419, 0.1015], ["S", "2i", 0.4119, 0.8208, 0.0241], ["S", "2i", 0.4962, 0.8006, 0.2845]], "relaxed_in": "PBE", "starting_structure": "a measured one from the Crystallography Open Database", "before_relaxation": {"space_group": "C2/m", "cell": {"a": 19.878, "b": 3.903, "c": 14.875, "beta": 126.63}, "sites": [["Sm", "4i", 0.24, 0, 0.1333], ["Mn", "2a", 0, 0, 0], ["Mn", "4i", 0.1987, 0, 0.3779], ["Sb", "4i", 0.1056, 0, 0.551], ["Sb", "4i", 0.4627, 0, 0.1893], ["S", "4i", 0.0561, 0, 0.1966], ["S", "4i", 0.1702, 0, 0.8946], ["S", "4i", 0.2549, 0, 0.7081], ["S", "4i", 0.348, 0, 0.5503], ["S", "4i", 0.3959, 0, 0.9754], ["S", "4i", 0.4107, 0, 0.346]]}}, "values": {"volume_Å3_per_atom": 22.22, "density_g_per_cm3": 4.76, "formation_energy_eV_per_atom": -0.778, "band_gap_eV": 0.87, "least_direct_gap_eV": 1.04, "magnetic_order_without_4f_moments": "antiferromagnetic", "net_spin_moment_without_4f_moments_μB_per_formula_unit": 0.0, "largest_atomic_spin_moment_without_4f_moments_μB": 4.09}, "measured": ["The calculation began from the structure of COD 4316011 (Zhao et al., Inorganic Chemistry, 2010, doi:10.1021/ic9025206)."], "notes_on_the_results": {"notes": ["Relaxed Sm₂Mn₃Sb₄S₁₂: space group P-1, 21 atoms in the primitive cell, 22.22 Å³ per atom, 4.76 g/cm³", "The crystal began in space group C2/m with 21 atoms in the primitive cell, and lost some of that symmetry.", "Neighbours: Sm has 8 S at 2.89 to 2.99 Å. Mn1 has 6 S (2 at 2.45, 2 at 2.64 and 2 at 2.73 Å) [MnS₆ octahedron, uneven bonds, angles 85 to 95°]. Mn2 has 6 S (5 at 2.41 to 2.69 and 1 at 3.33 Å) and 1 Mn at 3.09 Å [MnS₆ octahedron, uneven bonds, angles 79 to 103°]. Sb1 has 6 S at 2.53 to 3.14 Å [1 more S at 3.66 Å]. Sb2 has 5 S at 2.48 to 3.09 Å [1 more S at 3.56 Å]. S1 has 3 Sb (1 at 2.55, 1 at 2.69 and 1 at 3.14 Å) and 1 Sm at 2.94 Å. S2 has 2 Mn at 2.45 and 2.49 Å and 2 Sb at 2.69 Å. S3 has 3 Mn (1 at 2.41, 1 at 2.43 and 1 at 2.56 Å) and 2 Sb at 2.85 and 3.09 Å. S4 has 2 Sb at 2.86 Å and 3 Sm (1 at 2.89, 1 at 2.90 and 1 at 2.94 Å). S5 has 1 Sb at 2.53 Å, 2 Mn at 2.64 and 2.73 Å and 2 Sm at 2.95 and 2.99 Å. S6 has 1 Sb at 2.48 Å, 2 Mn at 2.69 and 3.33 Å and 2 Sm at 2.90 and 2.97 Å. The shortest Sb–Sb distance is 3.64 Å, Mn–Sb 3.78 Å, Sm–Sm 3.90 Å, Sm–Mn 3.96 Å and Sm–Sb 4.00 Å.", "Formation energy: −0.778 eV per atom, from rhombohedral Sm (space group R-3m), α-Mn (space group I-43m, taken as ferrimagnetic, unlike the real metal), rhombohedral Sb (space group R-3m) and orthorhombic S₈ (space group Fddd).", "Magnetism: antiferromagnetic, with no net moment. Spins are opposed in all of the Mn2–Mn2 pairs at 3.09 Å and in none at 3.63 Å. The spins form alternating (102) layers, 3.0 Å apart. The pairs that S bridges at over 140° are Mn–S–Mn at 4.64 Å (141°), all opposed. The moments within atomic spheres, whose radii are about 0.4 of each atom's shortest bond and so grow with it, are Mn1 ±4.09, Mn2 ±3.96 μB. Sm's 4f moment is left out, since its 4f electrons are held in the core.", "This is the lowest state found from 18 collinear starts. On one structure from earlier in the search, far from the final one, rougher runs with fewer k-points give the states these energies in meV per Mn, by the share of pairs that are opposed: this order (half of Mn2–Mn2 at 3.34 Å, all of Mn1–Mn2 at 4.63 Å and all of Mn2–Mn2 at 10.15 Å), −97; half of Mn2–Mn2 at 3.34 Å, all of Mn1–Mn2 at 4.63 Å and none of Mn2–Mn2 at 10.15 Å, −96; half of Mn2–Mn2 at 3.34 Å, none of Mn1–Mn2 at 4.63 Å and none of Mn2–Mn2 at 10.15 Å, −74; parallel, 0. With each relaxed and with the full k-points, this state lies 85 meV per Mn below parallel spins. The list leaves out further states, from −72 up.", "Band gap (PBE): 0.87 eV, indirect. The least direct gap is 1.04 eV. That is in the zone of the magnetic cell, which is twice as large as the crystal's primitive cell and folds its bands."]}, "run_times": {"this_calculation": ["The learned potential PET-OMat, first guess at the structure, which DFT may not use (21 atoms): 16 s on 4 vCPUs (AMD EPYC).", "Our DFT code, PBE single point, 6 runs (21 atoms, spin-polarised): from 23 s to 38 s (both of those: 40 k-points, light settings) on 4 vCPUs (AMD EPYC), summing to 3.0 min.", "Our DFT code, PBE single point, 20 runs (spin-polarised): from 13 s (21 atoms, 81 k-points, light settings) to 66 s (42 atoms, 20 k-points, light settings) on 16 vCPUs, summing to 12 min.", "Our DFT code, PBE relaxation, 2 runs (spin-polarised): 3.8 min (21 atoms, 48 k-points, 8 steps) and 8.6 min (42 atoms, 24 k-points, 15 steps) on 16 vCPUs.", "Our DFT code, PBE single point with band energies, 3 runs (42 atoms, 48 k-points, spin-polarised): from 75 s (bands at 30 k-points) to 2.7 min (bands at 118 k-points) on 16 vCPUs (AMD EPYC), summing to 5.4 min.", "Together these used 8.0 vCPU-hours."]}}